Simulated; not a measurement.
{"formula": "MgF2", "space_group": "Pa-3", "property": "relaxed structure and formation energy", "method": {"name": "r²SCAN", "program": "dft", "known_error": "On oxides and halides in our tests, it missed measured formation enthalpies by 0.07 eV per atom and volumes by 1% on average. Its competing phases and elements may have used any of our builds. Put on one zero, their energies agreed within 0.13 meV per atom in nine of ten, but about one magnetic run in fifty ended in another state."}, "notes": ["A learned potential took the relaxation's first steps, and DFT finished it. No distortion of lower symmetry was looked for, except any that an order of spins or orbitals brings, so the crystal may be unstable against one.", "The hull is built from a list of measured and predicted phases of these elements, in the same method. Most of those were relaxed by a learned potential and then loosely by DFT, which in a few left the potential's cell as it was.", "The formation energy is relative to hcp Mg and F₂ molecules.", "A real form can lie above another if it is made at high pressure or temperature. DFT can also misrank two forms, as r²SCAN puts rutile above anatase, and hcp Co above bcc.", "The gap of a halide in r²SCAN is typically 25 to 35% too narrow, by our tests."], "structure": {"cell": {"a": 4.936}, "sites": [["Mg", "4a", 0, 0, 0], ["F", "8c", 0.341, 0.341, 0.341]], "relaxed_in": "r²SCAN", "before_relaxation": {"source": "a calculated one from the Materials Project", "space_group": "Pa-3", "cell": {"a": 5.012}, "sites": [["Mg", "4a", 0, 0, 0], ["F", "8c", 0.3399, 0.3399, 0.3399]]}}, "values": {"formation_energy_eV_per_atom": -3.778, "energy_above_hull_meV_per_atom": 57, "cohesive_energy_eV_per_atom": 4.93, "band_gap_eV": 8.03, "gap_is_direct": true, "least_direct_gap_eV": 8.03, "density_g_per_cm3": 3.44, "volume_Å3_per_atom": 10.02, "magnetic_order": "none", "dimensions_of_bonding": 3, "is_polar": false, "nearest_neighbours_Å": {"Mg–F": 2.02}, "neighbours": {"Mg": "6 F at 2.02 Å [MgF₆ octahedron, angles 81 to 99°]", "F": "3 Mg at 2.02 Å"}, "shortest_distances_of_other_pairs_Å": {"Mg–Mg": 3.49}, "lowest_mixture_of_other_formulas": [{"formula": "F2", "space_group": "C2/c", "share_of_atoms": 0.667, "formation_energy_eV_per_atom": -0.048, "structure_is_from": "the Materials Project"}, {"formula": "Mg", "share_of_atoms": 0.333}], "energy_above_that_mixture_meV_per_atom": -3746}, "measured": ["Measured on MgF2 (P42/mnm): band gap 12.4 eV (reflectance).", "Measured on MgF2 (P42/mnm): band gap 12.2 eV.", "Measured on MgF2 (P42/mnm): band gap 12.0 eV.", "Measured on MgF2 (P42/mnm): cohesive energy 1471 kJ/mol (atomization energy of the solid, per formula unit).", "Measured on MgF2 (P42/mnm): cohesive energy 4.91 eV per atom (heats of formation).", "Measured on MgF2 (P42/mnm): density 3.18 g/cm³ (Irtran 1).", "Measured on MgF2 (sellaite, P42/mnm): density 3.148 g/cm³ (artificial material).", "Measured on MgF2 (P42/mnm): formation enthalpy -1123.4 kJ/mol, or -3.8811 eV/atom (298 K).", "Measured on MgF2 (P42/mnm): formation enthalpy -1124 kJ/mol (298 K, fluorine bomb calorimetry).", "Measured on MgF2 (P42/mnm): formation enthalpy -1124.2 kJ/mol (298 K).", "Measured on MgF2 (P42/mnm): volume 10.88 Å³/atom (diffraction).", "Measured on MgF2 (P42/mnm): volume 10.87 Å³/atom (diffraction).", "Measured on MgF2 (P42/mnm): volume 10.73 Å³/atom (diffraction)."], "notes_on_the_results": {"notes": ["Through its 6 F, Mg shares corners with 12 Mg (Mg–F–Mg 120°).", "The crystal lies 57 meV per atom above another structure of this formula, one from the Materials Project in space group P4_2/mnm. That structure has a formation energy of −3.835 eV per atom and 10.8 Å³ per atom, and is listed with 6 atoms in its primitive cell. On its own mesh of k-points, that structure's gap is 8.1 eV in r²SCAN.", "The relaxed crystal is itself among the listed phases, one from the Materials Project, and the Materials Project or the COD lists a sample in its space group.", "No moments survive from a start with parallel spins.", "The band gap is direct, at Γ."]}, "run_times": {"relaxation_and_ground_state": ["r²SCAN single point, 2 runs (12 atoms): 4 s (432 k-points) and 5 s (5×5×5 k-mesh, spin-polarised) on 4 vCPUs.", "r²SCAN relaxation (12 atoms, 5×5×5 k-mesh, 5 steps): 4 s on 4 vCPUs (AMD EPYC 9R45).", "r²SCAN single point with band energies, 2 runs (12 atoms, 5×5×5 k-mesh): 6 s (bands at 2 k-points) and 8 s (bands at 35 k-points) on 4 vCPUs (AMD EPYC).", "Together these used 1.8 vCPU-minutes."]}}